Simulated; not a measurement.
{"formula": "YZrSe3", "space_group": "C2", "property": "Bader charges", "method": {"name": "r²SCAN+rVV10, with Bader's analysis of the density", "program": "our DFT code", "known_error": "In our tests on over 100 crystals, our DFT code's and VASP's mean charges of an element differed by 0.01 e in the median, and by about 0.3 e at most, in perchlorates, where our DFT code's match a calculation with all the electrons."}, "notes": ["Sites are numbered by element in the order of the structure's list, and are given only where an element's atoms differ by 0.05 e or more.", "A Bader charge is not an oxidation state: in a salt it's usually smaller, and in an alloy it also counts how the atoms share the space.", "Our own script averages the atoms' charges, and gives any maximum of the density on a bond between two like atoms of a non-metal or metalloid to those atoms.", "Electrons between the atoms, as in an electride, count as an atom's unless the density has a maximum there."], "structure": {"cell": {"a": 6.663, "b": 11.651, "c": 6.941, "beta": 108.47}, "sites": [["Y", "2a", 0, 0, 0], ["Y", "2b", 0, 0.1635, 0.5], ["Zr", "2a", 0, 0.3339, 0], ["Zr", "2a", 0, 0.6667, 0], ["Se", "4c", 0.2331, 0.498, 0.2485], ["Se", "4c", 0.2426, 0.6732, 0.7534], ["Se", "4c", 0.2494, 0.8308, 0.2464]], "relaxed_in": "r²SCAN+rVV10", "starting_structure": "a calculated one from the Open Quantum Materials Database"}, "values": {"mean_charges_e": {"Y": 1.87, "Zr": 1.89, "Se": -1.25}, "charges_of_unlike_sites_e": {"Y1": 1.84, "Y2": 1.9}, "mean_basin_volumes_Å3": {"Y": 14.9, "Zr": 14.2, "Se": 32.9}}, "ground_state": {"method": "r²SCAN+rVV10", "program": "our DFT code", "energy_above_hull_meV_per_atom": 42, "magnetic_order": "none"}, "run_times": {"this_property": ["Our DFT code, r²SCAN+rVV10 single point with Bader charges (10 atoms, 360 k-points): 27 s on 16 vCPUs (AMD EPYC)."]}}